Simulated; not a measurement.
{"step": "AlHCl* → AlCl* + H*", "face": "Mo(110)", "about": "Part of a network of reactions for the thermal atomic layer deposition of Mo on itself. The slab was cut from the crystal at rev-vdW-DF2's lattice (a = 3.149 Å), and is 6.7 Å thick, with its lowest 50% of atoms held. In rev-vdW-DF2's tests of this slab with Cl, CO and an adatom, a finer k-mesh than the energies' moved an energy of adsorption by up to 0.03 eV (1.5%), a wider cell (where the site was the same) by 0.02 eV (0.8%), and more held layers by 0.02 eV (0.9%), where the percentages are of those energies' mean size. ", "method": "Plane-wave PAW DFT in our DFT code. rev-vdW-DF2 made the structures and vibrations, from starts that learned potentials proposed, and r²SCAN+rVV10, optB88-vdW and RPBE are single points on those structures. optB88-vdW is close kin to rev-vdW-DF2, so their agreement shows little, and RPBE has no dispersion, so it binds large fragments too weakly. A star marks what is adsorbed. Each fragment is alone in its cell on a clean face, where a film that grows is crowded and rough. Energies are electronic, with no zero-point energy unless they say so. The slab is Mo64, with its lowest 32 atoms held, in a cell of 1.12 nm² by 25 Å, with a dipole correction. Its k-mesh is 2×2 shifted for structures and 3×3 for energies, which are extrapolated from a Gaussian smearing of 0.2 eV. Each energy had a search for lower electronic states. rev-vdW-DF2's also tested for a magnet, and the other methods have spin only where it found one. Wavenumbers are with the slab held still, so by the reduced mass the stretch of a bond to one of its atoms is too low, by up to about half where that atom is much the lighter. Reactants and products are each at their lowest found, and apart, from runs that aren't among those timed here. Atoms count as bonded within 1.22 times the sum of their covalent radii plus 0.1 Å, and hollows of different stacking aren't told apart.", "search": "The learned potential PET-MAD began 18 scans and 40 guesses with the bonds half made, and refined the lowest, which it also tried at 24 other places. Another learned potential climbed from 32 copies of the lowest tops. DFT tried 1 of the lowest paths, and a lower one may exist. Moves between sites and conformers are taken to be faster than the step. One calculator jumped between all these structures, which is the likely cause of any warning on its trajectory's energy.", "known_errors": ["Against 15 barriers of small molecules on Ru, Rh, Ir and NiAl, derived from measurements (three are those of functionals that match molecular beams, one of them RPBE), the mean absolute error was 0.41 eV (46% of the mean size) in rev-vdW-DF2, 0.50 (55%) in r²SCAN+rVV10, 0.35 (39%) in optB88-vdW and 0.16 (18%) in RPBE. On average rev-vdW-DF2 put the 7 from the gas 0.56 eV (77%) too low, the 5 splittings on the surface 0.29 eV (31%) too low and the 3 recombinations 0.28 eV (22%) too high. In rev-vdW-DF2, 29 differences between them of over 0.2 eV (0.87 on average) were 58% off, and 86% had the right sign. So rev-vdW-DF2 missed our pass mark (0.2 eV and 25%, with differences under 50% off and 85% right in sign). RPBE met it. Trends between faces are barely tested. No measured case had a halogen, a precursor or a large ligand, or was on Mo or a silicide.", "In all 26 whole reactions that were checked against tabulated enthalpies (of metal halides, carbonyls and RuO₄), all four methods put the way from the gaseous precursor to the film too far uphill, by a mean 1.6 to 1.9 eV a molecule (47% to 57% of the mean size). Their spread doesn't show this error, and how it's shared among the steps is unknown.", "A random 162 steps were searched again on PET-MAD alone, about three times as hard and from another seed. In rev-vdW-DF2 its top was over 0.1 eV lower (about 14% of a typical barrier) in 24, and that much higher in 11. Only 10 of the lower ones were converged saddles that lead to the products, and those were at most 0.5 eV lower.", "As a test of the program alone, VASP made r²SCAN+rVV10 single points on the same structures for 1099 steps of smaller fragments without spin. Its barriers differed from our DFT code's by a mean 0.004 eV (0.6% of their mean size), and by at most 0.03."], "outcome": "The top is a saddle that was converged on DFT's forces, with a negative curvature along its mode. DFT relaxations from its two sides gave the structures before and after it. Those could stop at 0.05 eV/Å, so either may be a shelf and no true minimum.", "top_above_the_reactants_eV": {"r²SCAN+rVV10": 0.22, "optB88-vdW": 0.19}, "reaction_energy_eV": {"rev-vdW-DF2": -0.2, "r²SCAN+rVV10": -0.22, "RPBE": -0.19, "signs": "agree"}, "rates": {"about": "By transition-state theory, at kT/h over the highest in free energy of the top and the two sides, with no tunnelling, diffusion or count of equivalent paths. Where two fragments meet, a constant is per site, and is to be multiplied by both coverages. The adsorbate's atoms vibrate harmonically on a rigid slab, with imaginary modes and those under 50 cm⁻¹ raised to that, which understates the entropy of what is loosely bound.", "°C": [200, 300, 400], "forward": {"rev-vdW-DF2_zero_point_change_to_the_top_eV": -0.06, "rev-vdW-DF2_prefactor_over_the_top_at_300_°C_per_s": "1.0e+13", "log10_rate_constant_per_s": {"rev-vdW-DF2": [11.6, 11.9, 12.1], "r²SCAN+rVV10": [11.2, 11.6, 11.8], "optB88-vdW": [11.6, 11.9, 12.1], "RPBE": [11.7, 12.0, 12.2], "range": [0.5, 0.4, 0.4], "range_without_RPBE": [0.4, 0.3, 0.3]}}, "backward": {"rev-vdW-DF2_zero_point_change_to_the_top_eV": -0.05, "rev-vdW-DF2_prefactor_over_the_top_at_300_°C_per_s": "2.0e+13", "log10_rate_constant_per_s": {"rev-vdW-DF2": [9.7, 10.4, 10.9], "r²SCAN+rVV10": [9.2, 10.0, 10.5], "optB88-vdW": [9.9, 10.5, 11.0], "RPBE": [9.9, 10.6, 11.1], "range": [0.7, 0.6, 0.6], "range_without_RPBE": [0.7, 0.5, 0.5]}}}, "in_rev-vdW-DF2": {"apart": {"AlHCl*": "Al to 4 Mo; H to 1 Mo", "AlCl*": "Al to 4 Mo", "H*": "H to 3 Mo"}, "along_the_path": {"before": {"eV_against_the_top_on_the_structures_mesh": -0.02, "parting_Al1–H3_Å": 1.88, "bonded": "Al to 3 Mo; H to 1 Mo"}, "top": {"eV_against_the_top_on_the_structures_mesh": 0.0, "parting_Al1–H3_Å": 2.2, "bonded": "Al to 3 Mo; H to 1 Mo"}, "after": {"eV_against_the_top_on_the_structures_mesh": -0.44, "parting_Al1–H3_Å": 3.87, "bonded": "Al to 4 Mo; H to 3 Mo"}}, "at_the_top": {"bonds_to_the_slab_Å": {"Al1–Mo(s)": [2.56, 2.76, 2.77], "H3–Mo(s)": [1.8]}, "own_bonds_Å": {"Al1–Cl2": 2.1}, "bader_charge_e": 0.0, "bader_charges_e": {"Al1": 1.24, "Cl2": -0.81, "H3": -0.43}, "work_function_eV": {"clean": 4.84, "with_it": 5.24}, "d_band_centre_of_the_bonded_atoms_when_clean_eV": -0.21, "largest_move_of_a_slab_atom_Å": 0.06, "wavenumbers_cm-1": "455i 42 47 100 125 188 263 553 1580", "structure_Å": "Al1 0.00 0.00 2.12; Cl2 -0.15 0.12 4.22; H3 1.81 -1.18 1.73; Mo(s) -1.56 -0.87 0.00; Mo(s) 1.22 -0.88 0.05; Mo(s) 0.28 1.73 -0.01"}}, "run_times": ["a search for a fragment's poses with the learned potential PET-MAD (67 atoms): 114 s on 16 vCPUs (Intel Xeon).", "a search for a step's saddles with the learned potential PET-MAD (67 atoms): 518 s on 16 vCPUs (AMD EPYC).", "rev-vdW-DF2 search for a saddle and its ends in our DFT code, with the learned potential PET-MAD choosing the steps, 2 runs (67 atoms): 150 to 886 s each on 16 vCPUs (AMD EPYC, Intel Xeon).", "rev-vdW-DF2 relaxation of a slab in our DFT code (64 atoms): 29 s on 16 vCPUs (AMD EPYC).", "rev-vdW-DF2 single point on a slab in our DFT code, with a search for lower electronic states, 3 runs (64 to 67 atoms): 20 to 1,624 s each on 16 vCPUs (AMD EPYC, Intel Xeon).", "r²SCAN+rVV10 single point on a slab in our DFT code, with a search for lower electronic states, 2 runs (64 to 67 atoms): 166 to 190 s each on 16 vCPUs (AMD EPYC).", "optB88-vdW single point on a slab in our DFT code, with a search for lower electronic states, 2 runs (64 to 67 atoms): 41 to 56 s each on 16 vCPUs (AMD EPYC).", "RPBE single point on a slab in our DFT code, with a search for lower electronic states, 2 runs (64 to 67 atoms): 45 to 46 s each on 16 vCPUs (AMD EPYC, Intel Xeon).", "searches for saddles and their ends with a learned potential, and not DFT (67 atoms): 12 s on one shared H100.", "rev-vdW-DF2 force constants of an adsorbate by finite differences in our DFT code (67 atoms): 350 s on 16 vCPUs (Intel Xeon)."]}